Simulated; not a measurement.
{"formula": "Au5Zn8", "space_group": "I-43m", "property": "Mössbauer parameters", "of": {"nucleus": "197Au"}, "method": {"name": "r²SCAN", "program": "dft", "known_error": "Those of linear gold(I) were 11 to 38% too small, and those of square-planar gold(III) up to 1.9 mm/s off, most of all where the measured one is near zero."}, "notes": ["Spin–orbit coupling is left out, which can move the gradients at and beside Au. In our tests it moved some heavy elements' by next to nothing, and Bi's in Bi₂Se₃ by over half.", "Where the asymmetry is near 1, the signs and Vzz's axis say little."], "values": {"sites": {"Au1": {"isomer_shift_mm_per_s": null, "quadrupole_splitting_mm_per_s": 1.22, "Vzz_1e21_V_per_m2": 11.5, "asymmetry": 0, "Vzz_axis": "along ⟨111⟩"}, "Au2": {"isomer_shift_mm_per_s": null, "quadrupole_splitting_mm_per_s": 1.65, "Vzz_1e21_V_per_m2": 13.7, "asymmetry": 0.94, "Vzz_axis": "along ⟨110⟩"}}}, "structure": {"cell": {"a": 9.304}, "sites": [["Au", "8c", 0.1894, 0.1894, 0.1894], ["Au", "12e", 0.3517, 0, 0], ["Zn", "8c", 0.3936, 0.3936, 0.3936], ["Zn", "24g", 0.1836, 0.1836, 0.4735]], "relaxed_in": "r²SCAN", "starting_structure": "a measured one from the Crystallography Open Database"}, "ground_state": {"method": "r²SCAN", "program": "dft", "energy_above_hull_meV_per_atom": 26, "magnetic_order": "none"}, "notes_on_the_results": {"notes": ["The parameters are for atoms at rest. Velocities are for the γ ray of 77.3 keV. The splitting has the sign of eQVzz, for the ground level's tabulated quadrupole moment Q of +547 mb (Stone, IAEA, INDC(NDS)-0833, 2021). A site's number counts its element's sites in the structure's order.", "At Au1 the isomer shift comes out as +1.51 mm/s.", "At Au2 the isomer shift comes out as +1.19 mm/s.", "By Löwdin's projections in the DFT code, Au1's d orbitals hold 9.76 electrons, and dxy + dx²−y² − (dxz + dyz)/2 − dz² is −0.04, with z along the axis of Vzz; Au2's d orbitals hold 9.77 electrons, and dxy + dx²−y² − (dxz + dyz)/2 − dz² is −0.02, with z along the axis of Vzz. These counts move charge from anions to cations, so they compare only between sites with like neighbours, and to about 0.03 electron. A positive imbalance makes Vzz more positive, but uneven p orbitals, which aren't counted, often outweigh it.", "The isomer shift is against a source in Pt, from the density at the nucleus by a straight line that is fitted to the measured shifts of 12 sites. It misses those by nearly a fifth of their range, so the shift isn't given as a value."]}, "run_times": {"this_property": ["r²SCAN single point with electric field gradients (26 atoms, 7×7×7 k-mesh): 2.4 min on 4 vCPUs (Intel Xeon).", "r²SCAN single point with electric field gradients on a coarser k-mesh as a check (26 atoms, 5×5×5 k-mesh): 68 s on 4 vCPUs (Intel Xeon).", "r²SCAN single point (26 atoms, 6×6×6 k-mesh): 74 s on 4 vCPUs (AMD EPYC).", "Together these used 19 vCPU-minutes."]}}